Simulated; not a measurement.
{"formula": "BaPtS6", "space_group": "P-1", "property": "spin–orbit splittings at the band edges", "method": {"name": "r²SCAN with spin–orbit coupling", "program": "dft", "known_error": "In our tests on 11 semiconductors with no atom heavier than tellurium, r²SCAN's split-off energies were typically 5% under the measured ones (in Carrier and Wei, arXiv:cond-mat/0403409), while its gaps are usually too narrow, and its spin splittings have had only one test against measurement (Sakano et al., arXiv:1205.3005)."}, "notes": ["The bands, and so the gap, were made self-consistent with spin–orbit coupling, with no atom moved.", "The crystal has an inversion, which with time reversal keeps every level twofold, so no band's spins are split.", "Coordinates of k are in the reciprocal axes of the conventional cell.", "The remaining notes are on the crystal's structure and ground state.", "The gap in r²SCAN+rVV10 is typically 20 to 30% too narrow, by our tests."], "caution": "The crystal's structure or ground state is in some doubt; see the notes after the results.", "structure": {"cell": {"a": 5.566, "b": 5.915, "c": 7.54, "alpha": 107.57, "beta": 92.99, "gamma": 98.62}, "sites": [["Ba", "1a", 0, 0, 0], ["Pt", "1e", 0.5, 0.5, 0], ["S", "2i", 0.1267, 0.5593, 0.1222], ["S", "2i", 0.3304, 0.5397, 0.5507], ["S", "2i", 0.448, 0.7503, 0.8179]], "relaxed_in": "r²SCAN+rVV10", "starting_structure": "a calculated one from the Alexandria database"}, "values": {"r²SCAN_gap_without_the_coupling_eV": 1.61, "r²SCAN_gap_with_the_coupling_eV": 1.62, "valence_top_at": "near k = (0.44, 0.35, −0.48)", "conduction_bottom_at": "near k = (0.29, −0.29, 0.19)", "valence_spin_splitting_meV": 0, "valence_spin_splitting_coefficient_α_eV_Å": 0, "conduction_spin_splitting_meV": 0, "conduction_spin_splitting_coefficient_α_eV_Å": 0}, "ground_state": {"method": "r²SCAN+rVV10", "program": "dft", "energy_above_hull_meV_per_atom": 171, "magnetic_order": "none"}, "notes_on_the_results": {"notes": ["Without the coupling, neither edge is a threefold level that lies clear of the other bands, so no split-off energy is given.", "The remaining notes are on the crystal's structure and ground state.", "Started from a learned potential's guess instead, DFT relaxes the crystal into another form, with space group P-1 and 26.86 Å³ per atom, which is 18 meV per atom lower, and which the energy above the hull doesn't count."]}, "run_times": {"this_property": ["r²SCAN single point (8 atoms, 45 k-points): 8 s on 4 vCPUs (AMD EPYC).", "r²SCAN single point (8 atoms, 196 k-points): 10 s on 16 vCPUs (AMD EPYC).", "r²SCAN single point with band energies (8 atoms, 45 k-points, bands at 186 k-points): 7 s on 16 vCPUs (AMD EPYC).", "r²SCAN single point with band energies, 3 runs (8 atoms, 45 k-points): from 9 s (bands at 15 k-points) to 14 s (bands at 60 k-points) on 4 vCPUs (AMD EPYC), summing to 36 s.", "r²SCAN+SOC single point with band energies (8 atoms, 45 k-points, with a search for the band edges over many further k-points): 10 s on 16 vCPUs (AMD EPYC).", "Together these used 10 vCPU-minutes."]}}